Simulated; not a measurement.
{"formula": "Ag2Al2TeS3", "space_group": "C2", "property": "Bader charges", "method": {"name": "r²SCAN, with Bader's analysis of the density", "program": "our DFT code", "known_error": "In our tests on over 100 crystals, our DFT code's and VASP's mean charges of an element differed by 0.01 e in the median, and by about 0.3 e at most, in perchlorates, where our DFT code's match a calculation with all the electrons."}, "notes": ["A Bader charge is not an oxidation state: in a salt it's usually smaller, and in an alloy it also counts how the atoms share the space.", "Our own script averages the atoms' charges, and gives any maximum of the density on a bond between two like atoms of a non-metal or metalloid to those atoms.", "The values leave out spin–orbit coupling.", "The remaining notes are on the crystal's structure and ground state.", "r²SCAN puts Cu's and Ag's filled d levels too high, so such a compound's gap is typically 0.6 to 1.1 eV too narrow, and can close."], "values": {"mean_charges_e": {"Ag": 0.39, "Al": 2.28, "Te": -1.12, "S": -1.4}, "mean_basin_volumes_Å3": {"Ag": 22.4, "Al": 5.8, "Te": 40.9, "S": 29.8}}, "structure": {"cell": {"a": 12.043, "b": 5.796, "c": 6.028, "beta": 117.45}, "sites": [["Ag", "4c", 0.1412, 0, 0.8708], ["Al", "4c", 0.1313, 0.544, 0.3967], ["Te", "2a", 0, 0.3008, 0], ["S", "2b", 0, 0.7446, 0.5], ["S", "4c", 0.2496, 0.2874, 0.6989]], "relaxed_in": "r²SCAN", "starting_structure": "a calculated one from the Open Quantum Materials Database"}, "ground_state": {"method": "r²SCAN", "program": "our DFT code", "energy_above_hull_meV_per_atom": 49, "magnetic_order": "none"}, "run_times": {"this_property": ["Our DFT code, r²SCAN single point with Bader charges (8 atoms, 200 k-points): 26 s on 4 vCPUs (AMD EPYC)."]}}